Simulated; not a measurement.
{"formula": "BaGeS3", "space_group": "P2_1/c", "property": "Bader charges", "method": {"name": "r²SCAN+rVV10, with Bader's analysis of the density", "program": "our DFT code", "known_error": "In our tests on over 100 crystals, our DFT code's and VASP's mean charges of an element differed by 0.01 e in the median, and by about 0.3 e at most, in perchlorates, where our DFT code's match a calculation with all the electrons."}, "notes": ["Sites are numbered by element in the order of the structure's list, and are given only where an element's atoms differ by 0.05 e or more.", "A Bader charge is not an oxidation state: in a salt it's usually smaller, and in an alloy it also counts how the atoms share the space.", "Our own script averages the atoms' charges, and gives any maximum of the density on a bond between two like atoms of a non-metal or metalloid to those atoms.", "The remaining notes are on the crystal's structure and ground state.", "The gap in r²SCAN+rVV10 is typically 20 to 30% too narrow, by our tests."], "structure": {"cell": {"a": 15.248, "b": 5.764, "c": 13.397, "beta": 115.77}, "sites": [["Ba", "4e", 0.1365, 0.241, 0.106], ["Ba", "4e", 0.363, 0.7472, 0.4696], ["Ge", "4e", 0.0751, 0.6547, 0.3064], ["Ge", "4e", 0.4253, 0.1572, 0.7328], ["S", "4e", 0.0773, 0.2413, 0.8154], ["S", "4e", 0.1026, 0.7495, 0.4746], ["S", "4e", 0.1793, 0.7389, 0.2418], ["S", "4e", 0.3219, 0.2436, 0.5651], ["S", "4e", 0.3984, 0.2503, 0.8744], ["S", "4e", 0.4222, 0.7388, 0.2378]], "relaxed_in": "r²SCAN+rVV10", "starting_structure": "a calculated one from the Materials Project"}, "values": {"mean_charges_e": {"Ba": 1.55, "Ge": 1.39, "S": -0.98}, "charges_of_unlike_sites_e": {"S1": -0.89, "S2": -1.03, "S3": -1.02, "S4": -1.02, "S5": -1.03, "S6": -0.89}, "mean_basin_volumes_Å3": {"Ba": 27.6, "Ge": 12.5, "S": 30.8}}, "ground_state": {"method": "r²SCAN+rVV10", "program": "our DFT code", "energy_above_hull_meV_per_atom": 0, "magnetic_order": "none"}, "run_times": {"this_property": ["Our DFT code, r²SCAN+rVV10 single point with Bader charges (40 atoms, 40 k-points): 41 s on 16 vCPUs (AMD EPYC)."]}}